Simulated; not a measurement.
{"formula": "Zr(PO4)F", "space_group": "C2/c", "property": "band gap under pressure", "method": {"name": "r²SCAN, from cells of slightly less and more volume with the shape and atoms relaxed, at 0 K", "program": "dft", "known_error": "In our tests of r²SCAN on nine mostly stiff crystals without moments, the gap's dE/d ln V was on average 1.0 eV from the measured one and its dE/dP 7 meV per GPa, though a soft crystal's error per GPa can be many times that."}, "notes": ["The remaining notes are on the crystal's structure and ground state.", "The gap in r²SCAN is typically 20 to 30% too narrow, by our tests."], "caution": "Some of these results are doubtful; see the notes after them.", "values": {"gap_slope_with_pressure_meV_per_GPa": null, "gap_slope_with_log_volume_eV": null, "least_direct_gap_slope_with_log_volume_eV": null, "hydrostatic_bulk_modulus_GPa": 34.2}, "structure": {"cell": {"a": 7.717, "b": 7.373, "c": 7.715, "beta": 117.81}, "sites": [["Zr", "4c", 0.25, 0.25, 0], ["P", "4e", 0, 0.1303, 0.25], ["O", "8f", 0.0978, 0.2494, 0.1585], ["O", "8f", 0.1553, 0.0084, 0.408], ["F", "4e", 0, 0.6632, 0.25]], "relaxed_in": "r²SCAN", "starting_structure": "a guess, made by putting other elements into another crystal's structure, and relaxing or resizing it with learned potentials"}, "ground_state": {"method": "r²SCAN", "program": "dft", "energy_above_hull_meV_per_atom": 7, "band_gap_eV": 4.92, "magnetic_order": "none"}, "notes_on_the_results": {"notes": ["With 2% less and more volume (steps of 0.02 in ln V), and the shape and atoms relaxed, the pressure changes by +0.75 and −0.62 GPa, which is a bulk modulus of 34.2 GPa. Each 1% of volume changes a by −0.16%, b by 0.89% and c by 0.22%, and the angles too.", "The r²SCAN gap changes by +48 meV when squeezed and by −60 meV when stretched. Those make no single slope. The squeezed side alone gives a dE/d ln V of −2.38 eV and the stretched side −2.98, and neither counts as a result.", "The least direct gap changes by +43 meV when squeezed and by −55 meV when stretched. Those make no single slope. The squeezed side alone gives a dE/d ln V of −2.14 eV and the stretched side −2.73, and neither counts as a result."]}, "run_times": {"this_property": ["r²SCAN relaxation in a fixed cell, 7 runs (14 atoms, 243 k-points): from 9 s (2 steps) to 27 s (5 steps) on 16 vCPUs (AMD EPYC), summing to 2.1 min.", "r²SCAN single point with band energies, 3 runs (14 atoms): from 12 s to 16 s (both of those: 45 k-points, bands at 56 k-points) on 4 vCPUs (AMD EPYC), summing to 43 s.", "Together these used 36 vCPU-minutes."]}}